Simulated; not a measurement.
{"formula": "Li(NH3)I", "space_group": "Cmc2_1", "property": "refractive index and optical absorption", "method": {"name": "r²SCAN+rVV10 by independent particles, moved to HSE06's gap, without excitons, local fields, phonons or spin–orbit coupling", "program": "dft", "known_error": "In our tests on 54 crystals with direct gaps over 1.2 eV, it missed the refractive index measured below the gap by 3% on average, while Abbe numbers were about a quarter too high, and absorption near the edge was often only half the measured."}, "notes": ["Local fields would lower the index and the absorption most for light polarised perpendicular to its layers. In our tests on four layered semiconductors, that index less the one within the layers was 0.2 to 0.6 too high, so a large birefringence may be half the real one, and a small one many times too small or of the wrong sign. If p, d or f levels of I form a band edge, spin–orbit coupling mixes them, which can shrink the spread between polarisations.", "The onsets rest on HSE06's gap, which is too narrow in such halides, and leave out excitons, which lower a real edge and so take back part of that error. In our tests on five, that gap lay from 1.5 eV under the measured edge of absorption to 0.3 above it.", "The remaining notes are on the crystal's structure and ground state.", "The gap in r²SCAN+rVV10 is typically 20 to 30% too narrow, by our tests.", "With spin–orbit coupling a gap in r²SCAN+rVV10 is usually too narrow, so it needn't be nearer the real one than the gap without."], "caution": "Some of these results are doubtful; see the notes after them.", "structure": {"cell": {"a": 4.523, "b": 14.207, "c": 5.894}, "sites": [["Li", "4a", 0, 0.1739, 0], ["N", "4a", 0, 0.0726, 0.235], ["H", "4a", 0, 0.1023, 0.3921], ["H", "8b", 0.179, 0.0292, 0.2305], ["I", "4a", 0, 0.3468, 0.2243]], "relaxed_in": "r²SCAN+rVV10", "starting_structure": "a calculated one from the Materials Project"}, "values": {"refractive_index_at_long_wavelengths": 1.71, "electronic_permittivity": 2.92, "refractive_index_at_589_nm": 1.74, "refractive_index_at_589_nm_by_polarisation": {"along a": 1.76, "along b": 1.75, "along c": 1.72}, "birefringence_at_long_wavelengths": 0.035, "birefringence_at_589_nm": 0.038, "abbe_number": 31, "onset_of_direct_absorption_at_1_per_μm_eV": 5.31, "onset_above_band_gap_eV": 0.06, "onset_of_direct_absorption_at_10_per_μm_eV": 5.99, "direct_absorption_at_589_nm_per_μm": 0, "efficiency_of_an_ideal_solar_cell_0.5_μm_thick_by_direct_absorption_percent": 0.0}, "ground_state": {"method": "r²SCAN+rVV10", "program": "dft", "energy_above_hull_meV_per_atom": 0, "magnetic_order": "none"}, "notes_on_the_results": {"notes": ["Every transition is moved up by 0.56 eV, which makes the least direct gap 5.25 eV, as in HSE06. That is also its band gap.", "The transition across r²SCAN+rVV10's least direct gap, at Γ, is allowed: its Kane energy 2|p|²/m is 1.95 eV, as a mean over polarisations (5.9 along a, 0.00 along b and 0.00 along c). Another strong transition lies only 0.08 eV higher, and isn't counted.", "Some polarisation reaches 1 per μm at 5.27 eV, and at 5.36 eV all of them do, a spread of 0.09 eV. By axis, it is first reached at 5.27 eV along a, 5.36 eV along b and 5.30 eV along c.", "Up to 12 eV, the mean ε₂, smoothed, has peaks of 6.4 at 7.5 eV and 4.7 at 8.3 eV.", "Spin–orbit coupling, which is left out, narrows the least direct gap by 0.30 eV, and may move the onsets by as much.", "The remaining notes are on the crystal's structure and ground state.", "The crystal's relaxation began in space group P2_1 with 12 atoms in the primitive cell, and ended within 0.03 Å of the higher symmetry of space group Cmc2_1."]}, "run_times": {"this_property": ["HSE06 single point with band energies (12 atoms, 36 k-points, bands at 6 k-points): 13 s on 16 vCPUs (AMD EPYC).", "r²SCAN+rVV10 single point with independent-particle optics, 2 runs (12 atoms, 90 k-points): 66 s (1 k-point for the optics, 25 empty bands) and 9.7 min (40 empty bands) on 4 vCPUs (Intel Xeon).", "Together these used 47 vCPU-minutes."]}}